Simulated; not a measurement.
{"formula": "La8CuAl2", "space_group": "C2/m", "property": "electric field gradients and quadrupole couplings", "method": {"name": "r²SCAN", "program": "dft", "known_error": "In our tests on 74 crystals, 83 quadrupole couplings of various elements lay typically 10% from the measured ones, and within 25% four times in five, though small ones can be far off."}, "notes": ["The gradients are for atoms at rest. Vzz is the tensor's principal value of largest size. A coupling is the size of eQVzz/h, for the isotope's tabulated quadrupole moment Q (Stone, IAEA, INDC(NDS)-0833, 2021). A site's number counts its element's sites in the structure's order."], "caution": "Some of these results are doubtful; see the notes after them.", "structure": {"cell": {"a": 19.215, "b": 5.315, "c": 6.907, "beta": 106.41}, "sites": [["La", "4i", 0.092, 0, 0.442], ["La", "4i", 0.1557, 0, 0.9537], ["La", "4i", 0.2883, 0, 0.7308], ["La", "4i", 0.4878, 0, 0.215], ["Cu", "2a", 0, 0, 0], ["Al", "4i", 0.322, 0, 0.2883]], "relaxed_in": "r²SCAN", "starting_structure": "a calculated one from the Alexandria database"}, "values": {"sites": {"La1": {"Vzz_1e21_V_per_m2": -1.75, "asymmetry": 0.77, "isotope": "139La", "quadrupole_coupling_size_MHz": 8.72, "highest_NQR_line_MHz": 1.75}, "La2": {"Vzz_1e21_V_per_m2": -10.7, "asymmetry": 1.0, "isotope": "139La", "quadrupole_coupling_size_MHz": 53.5, "highest_NQR_line_MHz": 10.2}, "La3": {"Vzz_1e21_V_per_m2": -2.68, "asymmetry": 0.33, "isotope": "139La", "quadrupole_coupling_size_MHz": 13.3, "highest_NQR_line_MHz": 2.83}, "La4": {"Vzz_1e21_V_per_m2": -9.36, "asymmetry": 0.82, "isotope": "139La", "quadrupole_coupling_size_MHz": 46.6, "highest_NQR_line_MHz": 9.27}, "Cu": {"Vzz_1e21_V_per_m2": 1.57, "asymmetry": 0.76, "Vzz_axis": "towards a neighbouring La", "isotope": "63Cu", "quadrupole_coupling_size_MHz": 8.33, "highest_NQR_line_MHz": 4.55}, "Al": {"Vzz_1e21_V_per_m2": -1.2, "asymmetry": 0.61, "isotope": "27Al", "quadrupole_coupling_size_MHz": 4.25, "highest_NQR_line_MHz": 1.2}}}, "ground_state": {"method": "r²SCAN", "program": "dft", "energy_above_hull_meV_per_atom": 19, "magnetic_order": "none"}, "notes_on_the_results": {"notes": ["By Löwdin's projections, Cu's d orbitals hold 9.67 electrons, and dxy + dx²−y² − (dxz + dyz)/2 − dz² is −0.01, with z along the axis of Vzz. These counts move charge from anions to cations, so they compare only between sites with like neighbours, and to about 0.03 electron. A positive imbalance makes Vzz more positive, but uneven p orbitals, which aren't counted, often outweigh it.", "At La1, La2, La3, La4 and Al, a coarser mesh of k-points may change the gradient by up to a quarter, or by 0.04 × 10²¹ V/m² where it is small.", "Where the asymmetry is near 1, Vzz's sign and axis say little."]}, "run_times": {"this_property": ["r²SCAN single point with electric field gradients, 2 runs (11 atoms): 16 s (280 k-points) and 32 s (576 k-points) on 16 vCPUs (AMD EPYC).", "r²SCAN single point (11 atoms, 280 k-points): 21 s on 16 vCPUs (AMD EPYC).", "Together these used 18 vCPU-minutes."]}}